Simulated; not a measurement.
{"formula": "Ba6Pt2As", "space_group": "C2/m", "property": "Bader charges", "method": {"name": "r²SCAN+rVV10, with Bader's analysis of the density", "program": "our DFT code", "known_error": "In our tests on over 100 crystals, our DFT code's and VASP's mean charges of an element differed by 0.01 e in the median, and by about 0.3 e at most, in perchlorates, where our DFT code's match a calculation with all the electrons."}, "notes": ["Sites are numbered by element in the order of the structure's list, and are given only where an element's atoms differ by 0.05 e or more.", "A Bader charge is not an oxidation state: in a salt it's usually smaller, and in an alloy it also counts how the atoms share the space.", "Our own script averages the atoms' charges, and gives any maximum of the density on a bond between two like atoms of a non-metal or metalloid to those atoms.", "The values leave out spin–orbit coupling."], "caution": "Some of these results are doubtful; see the notes after them.", "structure": {"cell": {"a": 20.16, "b": 4.617, "c": 9.291, "beta": 103.25}, "sites": [["Ba", "4i", 0.1634, 0, 0.1066], ["Ba", "4i", 0.1745, 0, 0.5699], ["Ba", "4i", 0.4913, 0, 0.7558], ["Pt", "4i", 0.3324, 0, 0.6611], ["As", "2a", 0, 0, 0]], "relaxed_in": "r²SCAN+rVV10", "starting_structure": "a calculated one from the Alexandria database"}, "values": {"mean_charges_e": null}, "ground_state": {"method": "r²SCAN+rVV10", "program": "our DFT code", "energy_above_hull_meV_per_atom": 46, "magnetic_order": "ferromagnetic", "kind_of_order_is_decided_in_this_method": false}, "notes_on_the_results": {"notes": ["A run for this analysis departs from the ground state's: a moment differs by 0.41 μB. So one of the two isn't converged, or they are in different states. For that reason its figures, which follow, don't count as the crystal's values.", "Bader charges, in e, as each element's mean: Ba +0.90, Pt −1.77 and As −1.86.", "Where an element's atoms differ, their charges by site are: Ba1 +0.95, Ba2 +0.67 and Ba3 +1.08.", "The atoms' regions have mean volumes, in Å³, of: Ba 47.2, Pt 45.2 and As 47.4.", "The remaining notes are on the crystal's structure and ground state.", "The magnetic order is undecided, since no order with opposed spins was tried. DFT often gives a metal weak moments that the real one lacks, so this one's may not be real."]}, "run_times": {"this_property": ["Our DFT code, r²SCAN+rVV10 single point with Bader charges (9 atoms, 240 k-points, spin-polarised): 93 s on 16 vCPUs (AMD EPYC)."]}}